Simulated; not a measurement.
{"formula": "C11H14N2O3Pt", "space_group": "P-1", "property": "Bader charges", "method": {"name": "r²SCAN+rVV10, with Bader's analysis of the density", "program": "our DFT code", "known_error": "In our tests on over 100 crystals, our DFT code's and VASP's mean charges of an element differed by 0.01 e in the median, and by about 0.3 e at most, in perchlorates, where our DFT code's match a calculation with all the electrons."}, "notes": ["Sites are numbered by element in the order of the structure's list, and are given only where an element's atoms differ by 0.05 e or more.", "A Bader charge is not an oxidation state: in a salt it's usually smaller, and in an alloy it also counts how the atoms share the space.", "Our own script averages the atoms' charges, and gives any maximum of the density on a bond between two like atoms of a non-metal or metalloid to those atoms.", "The values leave out spin–orbit coupling."], "caution": "The crystal's structure or ground state is in some doubt; see the notes after the results.", "values": {"mean_charges_e": {"N": -0.96, "H": 0.11, "Pt": 0.5, "C": 0.28, "O": -1.07}, "charges_of_unlike_sites_e": {"N1": -0.63, "N2": -1.3, "H1": 0.04, "H2": 0.05, "H3": 0.65, "H4": 0.02, "H5": 0.12, "H6": 0.06, "H7": 0.1, "H8": 0.1, "H9": 0.05, "H10": 0.08, "H11": 0.03, "H12": 0.08, "H13": 0.13, "H14": 0.04, "C1": -0.08, "C2": 0.86, "C3": 0.52, "C4": 0.63, "C5": 0.81, "C6": 0.5, "C7": -0.05, "C8": -0.01, "C9": -0.01, "C10": -0.06, "C11": -0.02, "O1": -0.75, "O2": -1.23, "O3": -1.22}, "mean_basin_volumes_Å3": {"N": 11.2, "H": 6.2, "Pt": 22.2, "C": 9.3, "O": 16.6}}, "structure": {"cell": {"a": 7.105, "b": 9.125, "c": 9.878, "alpha": 83.74, "beta": 75.94, "gamma": 68.97}, "sites": [["N", "2i", 0.0778, 0.3896, 0.2408], ["N", "2i", 0.1597, 0.5966, 0.0562], ["H", "2i", 0.0623, 0.9456, 0.6637], ["H", "2i", 0.1262, 0.0851, 0.5362], ["H", "2i", 0.0759, 0.6308, 0.5817], ["H", "2i", 0.1192, 0.8609, 0.3545], ["H", "2i", 0.1092, 0.8279, 0.9922], ["H", "2i", 0.2547, 0.0909, 0.1959], ["H", "2i", 0.2873, 0.1249, 0.0123], ["H", "2i", 0.3471, 0.7657, 0.7634], ["H", "2i", 0.4135, 0.1747, 0.4369], ["H", "2i", 0.4818, 0.1212, 0.0971], ["H", "2i", 0.4813, 0.1387, 0.6011], ["H", "2i", 0.4643, 0.2754, 0.8707], ["H", "2i", 0.4646, 0.5174, 0.3015], ["H", "2i", 0.4237, 0.7334, 0.5259], ["Pt", "2i", 0.0479, 0.3633, 0.7446], ["C", "2i", 0.0433, 0.0695, 0.6425], ["C", "2i", 0.1215, 0.1332, 0.7445], ["C", "2i", 0.1919, 0.7069, 0.9622], ["C", "2i", 0.2123, 0.3276, 0.1295], ["C", "2i", 0.2553, 0.3673, 0.5722], ["C", "2i", 0.2559, 0.4428, 0.0233], ["C", "2i", 0.3148, 0.1562, 0.1079], ["C", "2i", 0.3257, 0.6702, 0.8329], ["C", "2i", 0.3896, 0.3989, 0.8942], ["C", "2i", 0.4449, 0.228, 0.5193], ["C", "2i", 0.428, 0.5138, 0.7985], ["O", "2i", 0.0351, 0.2912, 0.3466], ["O", "2i", 0.2154, 0.0411, 0.8263], ["O", "2i", 0.2455, 0.4941, 0.5075]], "relaxed_in": "r²SCAN+rVV10", "starting_structure": "a measured one from the Crystallography Open Database"}, "ground_state": {"method": "r²SCAN+rVV10", "program": "our DFT code", "energy_above_hull_meV_per_atom": 245, "magnetic_order": "none"}, "notes_on_the_results": {"notes": ["The basins leave out 2% of the cell, where the density is under 0.001 electrons per bohr³.", "The remaining notes are on the crystal's structure and ground state.", "Its volume ends 6% smaller and its cell's a ends 7% shorter than in the measured structure from which it began. The calculation leaves out thermal and zero-point expansion.", "In our tests on crystals of molecules, so narrow a gap in r²SCAN+rVV10 was typically 25 to 40% narrower than HSE06's."]}, "run_times": {"this_property": ["Our DFT code, r²SCAN+rVV10 single point with Bader charges (62 atoms, 80 k-points): 30 s on 16 vCPUs (AMD EPYC)."]}}